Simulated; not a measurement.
{"material": "amorphous SiO₂/largely crystalline HfO₂ with an oxide layer of 75% Ga and 25% Ba", "family": "dipole layers between amorphous silica and largely crystalline hafnia", "design": {"dopant": "Ga", "codopant": "Ba", "share": 25}, "added_cations_1e14_per_cm2": {"Ba": 1.81, "Ga": 5.44}, "method": "Learned potentials made this structure. NEP89 quenched the two films, and PET-MAD relaxed them, and then, with every mass set to 25 u, melted the middle of the stack at 5000 K, held it at 3200 K for 4.5 ps, cooled it to 1400 K in 9 ps and then to 100 K, and relaxed it. r²SCAN at 500 eV (PAW, Γ point, dipole correction) then relaxed it for up to 12 steps, towards 0.12 eV/Å. Atoms tagged 0 stayed where the potentials put them, and those tagged 2 moved as one body. The undoped stacks' and crystalline oxides' values were calculated beforehand in the DFT code, with the same PAW files. A threshold shift is the vacuum step of a blank, which is the same stack with a layer of HfO₂, less this stack's.", "check_against_measurements": "This method missed its check: for six elements, differences between mean shifts were 0.32 V off, where 0.25 was allowed and predicting no change gives 0.44. That supports a large change's direction, and not its size. The other quantities are unchecked. No measured shift was compared for Ba. No measured shift was compared for Ga.", "limits": "There is no silicon channel, gate metal or fixed charge, and the layer was put at the interface by hand. The potentials have no explicit long-range electrostatics. PET-MAD's energies favour large dipoles more than r²SCAN's do, so it probably exaggerates differences between layers. The slab's free faces can set its gap. The melt's height is fixed by an assumed volume for each oxide, which the added thickness mostly repeats.", "note": "This is one small glass. Its step scatters from glass to glass by 0.6 to 1.2 V, depending on the layer, so only the mean of many is a prediction. A state's shares are as the DFT code divides it among the atoms, and another division would give other shares.", "zero_of_the_shifts": "The blank only adds HfO₂ to HfO₂, which should shift nothing, yet its vacuum step lies 0.26 ± 0.05 V from that of the stack with no layer, for an unknown cause. So the zero of these shifts is unsure by about that much, and those from the blank were mostly more negative than the measured ones.", "threshold_shift_of_all_cells_V": {"mean": -0.39, "standard_error": 0.079, "cells": 128, "mean_from_the_stack_with_no_layer": -0.126}, "r2SCAN": {"vacuum_step_hafnia_less_silica_eV": -1.931, "slab_gap_eV": 3.628, "highest_filled_state_shares": {"Si": 0.03, "O": 0.96, "Hf": 0.0, "Ga": 0.01, "Ba": 0.0}, "lowest_empty_state_shares": {"Si": 0.01, "O": 0.53, "Hf": 0.24, "Ga": 0.22, "Ba": 0.01}, "threshold_shift_V": 0.691, "largest_force_left_eV_per_angstrom": 0.077, "dopants": {"Ba": {"effective_coordination_number": 5.74, "oxygen_bond_angstrom": 2.736, "share_of_its_oxygens_on_Si": 0.77, "share_of_its_oxygens_on_Hf": 0.23}, "Ga": {"effective_coordination_number": 4.2, "oxygen_bond_angstrom": 1.89, "share_of_its_oxygens_on_Si": 0.4, "share_of_its_oxygens_on_Hf": 0.6}}, "Si_O_Si_bridges": 41, "oxygens_on_one_Si": 15, "O_O_bonds": 0}, "structure_from_the_learned_potentials": {"cell_angstrom": [10.5, 10.5, 29.0], "elements": "Si Si O O O O Si Si O Si Si Si O O Si O O O O O Si Si Si O Si Si O O Si Si O Si O O O O O Si Si O O O O O O O O O O O Si O Si O O O Si O O O Si O O O O O O O O Si Si O O O O O Hf Hf Hf O O O Hf O O O O O Hf O Hf O Hf O O O O Hf O O Hf O Hf Hf Hf O O Hf Hf O Hf O O O O O Hf O O O O O Hf Hf Hf O Hf O Hf O O O O O O Hf O O O O O Hf O Hf Ga O O Ga Ga Ga O O Ga Ba O O Ga O O Ba O O O", "tags": "1110111010001000001010101001111100010000111001100100101001011110011001011121111112121222212121211222122211121122221211122121211222111122222211211111111111111111111", "positions_angstrom": [[1.18, 2.652, 14.753], [8.235, 0.919, 9.239], [1.795, 5.692, 9.559], [2.651, 1.291, 7.275], [4.108, 2.299, 18.756], [8.141, 9.498, 12.228], [2.705, 0.002, 15.396], [8.625, 1.405, 6.166], [8.497, 6.258, 11.355], [2.862, 2.906, 7.206], [1.826, 6.92, 8.559], [10.411, 3.842, 6.116], [4.07, 7.817, 10.249], [6.499, 3.457, 7.439], [7.624, 4.631, 7.483], [4.256, 3.054, 6.284], [7.015, 5.874, 6.66], [8.949, 10.359, 5.743], [4.836, 6.981, 12.584], [7.37, 8.236, 5.618], [9.155, 0.24, 11.909], [3.783, 0.12, 7.313], [2.7, 4.435, 9.972], [3.461, 9.398, 6.282], [8.59, 7.915, 11.672], [7.291, 8.768, 8.824], [8.755, 1.414, 7.809], [9.03, 9.46, 19.083], [8.245, 2.861, 11.336], [7.415, 5.376, 10.551], [8.388, 1.616, 12.373], [4.671, 6.531, 11.068], [2.096, 7.242, 5.413], [6.136, 8.044, 7.934], [7.091, 1.838, 5.68], [0.794, 5.384, 12.386], [9.135, 4.276, 7.029], [0.604, 6.722, 5.9], [6.324, 7.329, 6.47], [3.176, 3.6, 8.664], [0.996, 2.971, 13.209], [0.04, 0.098, 12.701], [7.669, 2.236, 9.961], [7.843, 4.937, 9.047], [9.776, 2.42, 5.534], [7.657, 8.185, 10.262], [1.655, 8.357, 9.272], [1.421, 3.504, 6.699], [3.222, 7.095, 7.736], [7.22, 4.083, 11.571], [3.409, 7.758, 6.257], [8.639, 8.682, 7.865], [6.418, 3.011, 15.05], [4.869, 7.239, 5.749], [2.567, 9.656, 11.316], [10.0, 7.893, 5.635], [8.78, 8.806, 6.216], [1.419, 1.031, 14.88], [7.026, 10.352, 9.072], [6.014, 6.106, 10.314], [0.642, 3.861, 11.909], [1.225, 7.91, 13.804], [1.804, 3.444, 10.859], [5.224, 0.85, 7.088], [3.758, 9.966, 8.774], [9.735, 3.493, 11.23], [3.796, 5.126, 10.962], [0.204, 5.249, 5.279], [0.657, 6.54, 7.517], [3.012, 9.014, 9.898], [5.748, 2.313, 6.567], [9.362, 0.326, 10.268], [0.45, 4.616, 17.7], [6.203, 2.562, 20.056], [7.849, 2.507, 23.715], [8.919, 2.206, 19.432], [7.333, 5.982, 18.264], [4.661, 4.336, 19.486], [4.841, 7.83, 19.643], [1.672, 9.552, 16.21], [0.546, 0.901, 17.765], [2.599, 6.012, 23.709], [10.275, 7.819, 19.548], [10.29, 2.51, 23.658], [4.997, 3.786, 15.008], [7.851, 6.006, 23.71], [2.592, 9.511, 23.713], [10.244, 7.763, 21.701], [8.995, 7.759, 23.288], [0.609, 7.507, 17.818], [6.408, 9.507, 22.188], [0.866, 2.59, 20.048], [8.996, 0.756, 23.29], [0.906, 5.925, 19.988], [7.521, 4.254, 21.898], [3.826, 9.484, 19.238], [8.117, 6.46, 16.438], [3.742, 0.758, 23.288], [4.994, 0.757, 21.703], [7.524, 0.755, 21.902], [9.394, 4.625, 16.054], [4.995, 7.756, 21.701], [3.742, 7.76, 23.285], [3.745, 4.259, 23.29], [10.392, 0.783, 19.576], [6.387, 7.853, 18.206], [8.584, 7.382, 13.48], [1.159, 6.012, 22.182], [10.305, 0.364, 16.112], [6.076, 5.963, 20.035], [6.409, 6.006, 22.187], [7.522, 7.758, 21.9], [4.994, 4.258, 21.705], [10.246, 0.758, 21.702], [0.873, 9.504, 20.106], [10.291, 6.011, 23.655], [2.003, 5.93, 18.002], [6.213, 9.469, 20.188], [6.395, 0.495, 18.242], [2.272, 7.762, 21.894], [2.274, 0.762, 21.896], [6.851, 9.219, 15.304], [6.408, 2.504, 22.188], [7.256, 2.484, 18.322], [1.156, 9.512, 22.183], [6.048, 4.337, 18.075], [4.832, 0.637, 19.586], [10.286, 9.512, 23.657], [1.159, 2.51, 22.185], [2.597, 2.511, 23.714], [8.509, 4.164, 17.94], [9.762, 8.904, 15.768], [8.88, 6.236, 19.461], [8.439, 0.964, 16.667], [5.033, 9.507, 23.656], [8.996, 4.256, 23.285], [5.039, 2.507, 23.662], [5.041, 6.011, 23.661], [7.844, 9.508, 23.721], [2.273, 4.26, 21.898], [3.592, 0.966, 16.341], [10.1, 4.178, 19.482], [10.245, 4.256, 21.7], [3.985, 2.88, 16.636], [8.232, 7.969, 15.236], [6.477, 1.564, 14.269], [2.407, 3.41, 15.437], [7.291, 9.436, 18.664], [1.12, 9.154, 12.374], [10.358, 6.692, 13.259], [10.439, 5.963, 15.059], [10.252, 8.01, 11.626], [6.955, 0.476, 15.701], [3.167, 5.661, 13.995], [3.448, 9.864, 14.186], [3.35, 4.393, 17.837], [0.976, 7.845, 15.81], [10.276, 2.782, 15.551], [7.755, 3.898, 15.099], [5.375, 9.552, 12.784], [3.602, 6.28, 19.367], [6.131, 2.275, 16.56], [2.432, 6.7, 16.243]]}, "structure_after_r2SCAN": {"cell_angstrom": [10.5, 10.5, 29.0], "elements": "Si Si O O O O Si Si O Si Si Si O O Si O O O O O Si Si Si O Si Si O O Si Si O Si O O O O O Si Si O O O O O O O O O O O Si O Si O O O Si O O O Si O O O O O O O O Si Si O O O O O Hf Hf Hf O O O Hf O O O O O Hf O Hf O Hf O O O O Hf O O Hf O Hf Hf Hf O O Hf Hf O Hf O O O O O Hf O O O O O Hf Hf Hf O Hf O Hf O O O O O O Hf O O O O O Hf O Hf Ga O O Ga Ga Ga O O Ga Ba O O Ga O O Ba O O O", "tags": "1110111010001000001010101001111100010000111001100100101001011110011001011121111112121222212121211222122211121122221211122121211222111122222211211111111111111111111", "positions_angstrom": [[1.004, 2.666, 14.65], [8.221, 0.929, 9.237], [1.802, 5.699, 9.566], [2.651, 1.291, 7.275], [3.857, 2.261, 18.592], [8.096, 9.557, 12.212], [2.554, 0.01, 15.272], [8.625, 1.405, 6.166], [8.532, 6.284, 11.286], [2.862, 2.906, 7.206], [1.826, 6.92, 8.559], [10.411, 3.842, 6.116], [4.051, 7.82, 10.237], [6.499, 3.457, 7.439], [7.624, 4.631, 7.483], [4.256, 3.054, 6.284], [7.015, 5.874, 6.66], [8.949, 10.359, 5.743], [4.81, 7.018, 12.57], [7.37, 8.236, 5.618], [9.14, 0.271, 11.906], [3.783, 0.12, 7.313], [2.71, 4.44, 9.968], [3.461, 9.398, 6.282], [8.544, 7.952, 11.66], [7.291, 8.768, 8.824], [8.755, 1.414, 7.809], [8.718, 9.42, 18.914], [8.241, 2.884, 11.291], [7.426, 5.391, 10.542], [8.439, 1.684, 12.368], [4.672, 6.544, 11.059], [2.096, 7.242, 5.413], [6.136, 8.044, 7.934], [7.091, 1.838, 5.68], [0.758, 5.385, 12.318], [9.135, 4.276, 7.029], [0.604, 6.722, 5.9], [6.324, 7.329, 6.47], [3.176, 3.6, 8.664], [0.793, 2.942, 13.108], [0.003, 0.081, 12.729], [7.6, 2.218, 9.965], [7.843, 4.937, 9.047], [9.776, 2.42, 5.534], [7.595, 8.208, 10.28], [1.634, 8.361, 9.253], [1.421, 3.504, 6.699], [3.222, 7.095, 7.736], [7.231, 4.107, 11.573], [3.409, 7.758, 6.257], [8.639, 8.682, 7.865], [6.232, 3.002, 14.856], [4.869, 7.239, 5.749], [2.537, 9.66, 11.289], [10.0, 7.893, 5.635], [8.78, 8.806, 6.216], [1.289, 1.063, 14.811], [7.026, 10.352, 9.072], [6.022, 6.125, 10.324], [0.59, 3.872, 11.812], [1.139, 7.865, 13.764], [1.821, 3.442, 10.852], [5.224, 0.85, 7.088], [3.758, 9.966, 8.774], [9.715, 3.525, 11.055], [3.807, 5.132, 10.953], [0.204, 5.249, 5.279], [0.657, 6.54, 7.517], [2.991, 9.013, 9.877], [5.748, 2.313, 6.567], [9.362, 0.364, 10.268], [0.166, 4.58, 17.571], [5.908, 2.571, 19.911], [7.506, 2.478, 23.56], [8.618, 2.168, 19.264], [7.033, 5.946, 18.073], [4.38, 4.298, 19.34], [4.544, 7.795, 19.474], [1.522, 9.562, 16.098], [0.316, 0.856, 17.643], [2.256, 5.983, 23.554], [9.966, 7.793, 19.384], [9.948, 2.481, 23.503], [4.817, 3.785, 14.845], [7.508, 5.977, 23.555], [2.249, 9.482, 23.557], [9.901, 7.734, 21.546], [8.652, 7.73, 23.133], [0.352, 7.482, 17.686], [6.066, 9.478, 22.032], [0.546, 2.559, 19.905], [8.653, 0.727, 23.135], [0.584, 5.891, 19.849], [7.179, 4.225, 21.743], [3.53, 9.446, 19.078], [7.88, 6.463, 16.295], [3.4, 0.729, 23.133], [4.652, 0.728, 21.548], [7.181, 0.726, 21.747], [9.181, 4.598, 15.917], [4.652, 7.727, 21.546], [3.4, 7.731, 23.13], [3.402, 4.23, 23.134], [10.088, 0.745, 19.414], [6.075, 7.818, 18.026], [8.467, 7.397, 13.381], [0.816, 5.983, 22.027], [10.137, 0.346, 15.955], [5.782, 5.924, 19.865], [6.066, 5.977, 22.032], [7.18, 7.729, 21.745], [4.652, 4.228, 21.55], [9.903, 0.729, 21.547], [0.552, 9.472, 19.959], [9.949, 5.982, 23.5], [1.731, 5.883, 17.894], [5.911, 9.426, 20.026], [6.125, 0.487, 18.117], [1.93, 7.734, 21.738], [1.931, 0.732, 21.741], [6.671, 9.214, 15.143], [6.065, 2.475, 22.033], [6.966, 2.458, 18.172], [0.813, 9.483, 22.028], [5.724, 4.294, 17.868], [4.534, 0.594, 19.42], [9.944, 9.483, 23.502], [0.816, 2.482, 22.03], [2.255, 2.482, 23.558], [8.213, 4.138, 17.788], [9.598, 8.891, 15.632], [8.562, 6.226, 19.278], [8.253, 0.91, 16.492], [4.691, 9.478, 23.5], [8.653, 4.227, 23.13], [4.697, 2.478, 23.506], [4.698, 5.982, 23.506], [7.501, 9.478, 23.565], [1.931, 4.231, 21.743], [3.476, 0.97, 16.188], [9.793, 4.142, 19.323], [9.902, 4.228, 21.544], [3.803, 2.894, 16.486], [8.06, 7.969, 15.113], [6.301, 1.569, 14.045], [2.226, 3.443, 15.318], [6.982, 9.398, 18.475], [1.104, 9.159, 12.376], [10.266, 6.676, 13.16], [10.237, 5.922, 14.942], [10.208, 8.056, 11.607], [6.805, 0.481, 15.474], [3.087, 5.725, 13.927], [3.251, 9.862, 14.032], [3.057, 4.342, 17.732], [0.823, 7.855, 15.724], [10.092, 2.77, 15.439], [7.564, 3.891, 14.93], [5.246, 9.635, 12.622], [3.302, 6.247, 19.255], [5.962, 2.232, 16.352], [2.249, 6.69, 16.187]]}, "run_times": ["melt and quench of 2 cells with the learned potential PET-MAD, 64 runs (163 atoms): 2,168 to 7,586 s each on 4 vCPUs (AMD EPYC, Intel Xeon).", "r²SCAN relaxation, 128 runs (163 atoms): 116 to 710 s each on 16 vCPUs (AMD EPYC, Intel Xeon).", "HSE06 single point, 4 runs (163 atoms): 454 to 679 s each on 16 vCPUs (AMD EPYC)."]}